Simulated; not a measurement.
{"formula": "CaSn2N2", "space_group": "R-3m", "property": "dielectric response", "method": {"name": "r²SCAN perturbation theory for the field, and r²SCAN+rVV10 finite displacements for the vibrations, at 0 K", "program": "dft", "known_error": "In our tests against measurements, in r²SCAN, electronic permittivities of main-group and closed-shell compounds were typically 4% too high (65 crystals), and static ones under 20 were 4% off (85, mostly measured at room temperature)."}, "notes": ["In our tests on crystals that have gaps under 1.5 eV and no Pb or Bi, the electronic permittivity was up to 40% off.", "The indices and the reflectance, at normal incidence, hold well below the gap and above the vibrations, and the polarisability is by Clausius and Mossotti's relation. A single permittivity is a mean over directions, and the single index and the reflectance follow from the mean electronic permittivity. The principal indices are listed lowest first, and the birefringence is their spread.", "Tensors have x along a and y in the plane of a and b, and a Born tensor is that of the atom at its site's listed position, with a row for each direction of the field.", "The listed frequencies are harmonic, at Γ and transverse, with each degenerate set given once. Stability away from Γ wasn't calculated.", "The values leave out spin–orbit coupling.", "The remaining notes are on the crystal's structure and ground state.", "The gap in r²SCAN+rVV10 is typically 20 to 30% too narrow, by our tests."], "structure": {"cell": {"a": 3.344, "c": 28.279}, "sites": [["Ca", "3a", 0, 0, 0], ["Sn", "6c", 0, 0, 0.2356], ["N", "6c", 0, 0, 0.3873]], "relaxed_in": "r²SCAN+rVV10", "starting_structure": "a calculated one from the Alexandria database"}, "values": {"static_permittivity": 16.5, "electronic_permittivity": 8.52, "ionic_permittivity": 7.99, "refractive_index": 2.92, "principal_refractive_indices": [2.557, 3.084, 3.084], "birefringence": 0.527, "reflectance_below_the_gap": 0.24, "electronic_polarisability_Å3_per_formula_unit": 15.6, "static_permittivity_tensor": [[19.7, 0, 0], [0, 19.7, 0], [0, 0, 10.2]], "electronic_permittivity_tensor": [[9.51, 0, 0], [0, 9.51, 0], [0, 0, 6.54]], "born_charges_e": [{"site": "Ca", "mean": 2.32, "tensor": [[2.04, 0, 0], [0, 2.04, 0], [0, 0, 2.88]]}, {"site": "Sn", "mean": 2.24, "tensor": [[2.66, 0, 0], [0, 2.66, 0], [0, 0, 1.41]]}, {"site": "N", "mean": -3.4, "tensor": [[-3.68, 0, 0], [0, -3.68, 0], [0, 0, -2.85]]}], "infrared_active_frequencies_cm-1": [150, 315, 351, 464], "permittivity_that_each_adds": [0.59, 0.12, 6.17, 1.12], "other_optical_frequencies_cm-1": [65, 123, 362, 561], "highest_polar_longitudinal_frequency_cm-1": 573}, "ground_state": {"method": "r²SCAN+rVV10", "program": "dft", "energy_above_hull_meV_per_atom": 98, "magnetic_order": "none"}, "notes_on_the_results": {"notes": ["Of the 7.99 that the ions add to the mean permittivity, 6.17 comes from the vibration at 351 cm⁻¹ (kinetic energy 85% N and 11% Ca) and 1.12 from that at 464 cm⁻¹ (90% N). The lowest vibration that adds 0.1 or more is at 150 cm⁻¹ (76% Ca and 19% Sn), and adds 0.59. The polar vibrations' mean frequency, weighted by what each adds and taken over inverse squares, is 312 cm⁻¹.", "The lowest optical vibration's kinetic energy is 97% Sn, and the highest one's 94% N.", "The structure's symmetry forbids piezoelectricity."]}, "run_times": {"this_property": ["r²SCAN+rVV10 finite-difference Γ-point phonons with their ground state (5 atoms, 169 k-points): 9 s on 16 vCPUs (AMD EPYC).", "r²SCAN DFPT permittivity and Born charges with their ground state (5 atoms, 169 k-points, further k-points of its own for the field's response): 40 s on 4 vCPUs (AMD EPYC).", "Together these used 5.1 vCPU-minutes."]}}